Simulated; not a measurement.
{"series": "Exchange of hydroxide, oxide or water for C₂H₂O₄, to give Sn(IV) with 1 × oxalate, at a net charge of q", "what_changes": "the net charge q, by protons", "about": "These values are gathered from the members' own records, and the series may have further members that aren't given here. A pair of members is compared in the methods that have both. The methods disagree on it if two put it in opposite orders, each by more than any stated margin, and it's otherwise too close to tell if one is within that margin. Signs are counted likewise. A percentage is null where the mean size is within the margin. Agreement between methods doesn't show that they're right.", "quantities": [{"quantity": "log₁₀ K of exchange, with 12 outer waters", "methods_and_checks": ["Single points in def2-TZVPD and SMD water, with any CCSD(T) in a local approximation (DLPNO) and near its basis limit, on B3LYP-D4's structures and vibrations of the lowest forms that a learned potential proposed, at 25 °C. Any CCSD(T) has ωB97M-V's outer waters. All methods share their arrangements, which scatter by about 6 kJ/mol a solute, so small differences between members may be chance. We found too few measured constants of this sort to check it. As a rough guide, this is the check of our binding constants. Against 553 binding constants that were measured, or follow from measured constants, ωB97M-V's values with 12 outer waters were 2.5 powers of ten off on average (50% of their mean size), with a mean error of +1.8."], "members": [{"member": "q = 0", "note": "[Sn(OH)₄(H₂O)₂] + C₂H₂O₄ ⇌ [Sn(C₂O₄)(OH)₂(H₂O)₂] + 2 H₂O.", "ωB97M-V": 7.7, "PBE0-D3(BJ)": 8.2, "r²SCAN-D4": 6.0, "CCSD(T)": 8.7}, {"member": "q = −2", "note": "[Sn(OH)₆]²⁻ + C₂H₂O₄ ⇌ [Sn(C₂O₄)(OH)₄]²⁻ + 2 H₂O.", "ωB97M-V": 16.5, "PBE0-D3(BJ)": 16.5, "r²SCAN-D4": 14.3, "CCSD(T)": 16.9}], "agreement": {"margin": 0.5, "all methods": {"on_each_member's_sign": {"agree": 2, "disagree": 0}, "on_each_pair's_order": {"agree": 1, "disagree": 0}}, "PBE0-D3(BJ) against ωB97M-V": {"on_each_member's_sign": {"agree": 2, "disagree": 0}, "on_each_pair's_order": {"agree": 1, "disagree": 0}, "mean_difference": 0.25, "mean_absolute_difference_as_percent_of_the_mean_size": 2.1, "mean_absolute_difference_in_changes_between_members_as_percent_of_their_mean_size": 5.7}, "r²SCAN-D4 against ωB97M-V": {"on_each_member's_sign": {"agree": 2, "disagree": 0}, "on_each_pair's_order": {"agree": 1, "disagree": 0}, "mean_difference": -1.95, "mean_absolute_difference_as_percent_of_the_mean_size": 16.1, "mean_absolute_difference_in_changes_between_members_as_percent_of_their_mean_size": 5.7}, "CCSD(T) against ωB97M-V": {"on_each_member's_sign": {"agree": 2, "disagree": 0}, "on_each_pair's_order": {"agree": 1, "disagree": 0}, "mean_difference": 0.7, "mean_absolute_difference_as_percent_of_the_mean_size": 5.8, "mean_absolute_difference_in_changes_between_members_as_percent_of_their_mean_size": 6.8}}}, {"quantity": "log₁₀ K of exchange, with no outer waters", "methods_and_checks": ["Single points in def2-TZVPD and SMD water, with any CCSD(T) in a local approximation (DLPNO) and near its basis limit, on B3LYP-D4's structures and vibrations of the lowest forms that a learned potential proposed, at 25 °C. Each species' form was chosen by ωB97M-V, allowing for outer waters, and so needn't be its lowest without them, or in another method. We found too few measured constants of this sort to check it. As a rough guide, this is the check of our binding constants. Against 553 binding constants that were measured, or follow from measured constants, ωB97M-V's values with no outer waters were 9.3 powers of ten off on average (185% of their mean size), with a mean error of +9.3."], "members": [{"member": "q = 0", "note": "[Sn(OH)₄(H₂O)₂] + C₂H₂O₄ ⇌ [Sn(C₂O₄)(OH)₂(H₂O)₂] + 2 H₂O.", "ωB97M-V": 10.6, "PBE0-D3(BJ)": 11.0, "r²SCAN-D4": 10.4, "LC-ωPBE-D3(BJ)": 11.6, "CCSD(T)": 11.6}, {"member": "q = −2", "note": "[Sn(OH)₆]²⁻ + C₂H₂O₄ ⇌ [Sn(C₂O₄)(OH)₄]²⁻ + 2 H₂O.", "ωB97M-V": 23.4, "PBE0-D3(BJ)": 23.9, "r²SCAN-D4": 23.0, "LC-ωPBE-D3(BJ)": 24.4, "CCSD(T)": 23.7}], "agreement": {"margin": 0.5, "all methods": {"on_each_member's_sign": {"agree": 2, "disagree": 0}, "on_each_pair's_order": {"agree": 1, "disagree": 0}}, "PBE0-D3(BJ) against ωB97M-V": {"on_each_member's_sign": {"agree": 2, "disagree": 0}, "on_each_pair's_order": {"agree": 1, "disagree": 0}, "mean_difference": 0.45, "mean_absolute_difference_as_percent_of_the_mean_size": 2.6, "mean_absolute_difference_in_changes_between_members_as_percent_of_their_mean_size": 0.8}, "r²SCAN-D4 against ωB97M-V": {"on_each_member's_sign": {"agree": 2, "disagree": 0}, "on_each_pair's_order": {"agree": 1, "disagree": 0}, "mean_difference": -0.3, "mean_absolute_difference_as_percent_of_the_mean_size": 1.8, "mean_absolute_difference_in_changes_between_members_as_percent_of_their_mean_size": 1.6}, "LC-ωPBE-D3(BJ) against ωB97M-V": {"on_each_member's_sign": {"agree": 2, "disagree": 0}, "on_each_pair's_order": {"agree": 1, "disagree": 0}, "mean_difference": 1.0, "mean_absolute_difference_as_percent_of_the_mean_size": 5.9, "mean_absolute_difference_in_changes_between_members_as_percent_of_their_mean_size": 0.0}, "CCSD(T) against ωB97M-V": {"on_each_member's_sign": {"agree": 2, "disagree": 0}, "on_each_pair's_order": {"agree": 1, "disagree": 0}, "mean_difference": 0.65, "mean_absolute_difference_as_percent_of_the_mean_size": 3.8, "mean_absolute_difference_in_changes_between_members_as_percent_of_their_mean_size": 5.5}}}, {"quantity": "the product's shortest bond from the centre to that ligand, in Å", "methods_and_checks": ["B3LYP-D4 in C-PCM water, with no outer waters. Each species' form was chosen by ωB97M-V, allowing for outer waters, and so needn't be its lowest without them, or in another method."], "members": [{"member": "q = 0", "note": "In [Sn(C₂O₄)(OH)₂(H₂O)₂].", "B3LYP-D4": 2.104}, {"member": "q = −2", "note": "In [Sn(C₂O₄)(OH)₄]²⁻.", "B3LYP-D4": 2.192}]}]}